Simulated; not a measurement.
{"formula": "Y4GeS3", "space_group": "I4/mmm", "property": "surface energy and work function", "of": {"face": "(1 0 1)", "terminations": ["YS, with YS at 1.26 Å and YGe at 2.52 Å beneath it as cut", "YS, with YGe at 1.25 Å beneath it as cut"]}, "method": {"name": "r²SCAN on a slab", "program": "our DFT code", "known_error": "In our r²SCAN tests, work functions were 0.2 eV too low on average and up to 0.7 (37 faces of 16 crystals), and five elements' mean surface energies within 21% of measurement; compounds' are untested."}, "notes": ["The surface stress is rough: in our test on one face of a metal, it went from 0.8 to 1.9 N/m with the mesh and the thickness.", "The cut breaks 14.1 Y–S (2.81 to 2.83 Å) and 2.8 Y–Ge (2.81 Å) bonds per nm², for the two new faces together.", "The slab's two sides differ, so its energy and stress are their means, and any pair of numbers is in the order of the terminations.", "The slab is bare and stoichiometric. A learned potential (PET-OMat) chose its cut and starting positions, from which r²SCAN relaxed it, with its middle held. A reconstruction may have been missed, and no other thickness was tried."], "caution": "The crystal's structure or ground state is in some doubt; see the notes after the results.", "structure": {"cell": {"a": 5.625, "c": 11.271}, "sites": [["Y", "4c", 0, 0.5, 0], ["Y", "4e", 0, 0, 0.2488], ["Ge", "2a", 0, 0, 0], ["S", "2b", 0, 0, 0.5], ["S", "4d", 0, 0.5, 0.25]], "relaxed_in": "r²SCAN", "starting_structure": "a calculated one from the Alexandria database", "slab": {"atoms": 24, "thickness_A": 15.1, "surface_cell": {"a": 5.63, "b": 6.9, "gamma": 114.1}}}, "values": {"mean_surface_energy_J_per_m2": 1.05, "work_function_eV": [2.13, 2.65], "mean_tensile_surface_stress_averaged_over_directions_N_per_m": 0.8, "outer_atoms_move_out_from_slab_middle_A": [{"Y": -0.19, "S": 0.08}, {"S": -0.02, "Y": -0.21}]}, "ground_state": {"method": "r²SCAN", "program": "our DFT code", "energy_above_hull_meV_per_atom": 0, "magnetic_order": "none"}, "repeats": [{"of": "a slab", "report": ["VASP repeated this slab, with its atoms where our DFT code left them. Its figures, with our DFT code's in brackets, are: surface energy 1.05 J/m² (1.05 J/m²); surface stress 0.8 N/m (0.8 N/m); work function 2.12 and 2.65 eV (2.13 and 2.65 eV).", "Its runs were for 2 slabs together."]}], "notes_on_the_results": {"notes": ["Another cut of this face gives 1.06 J/m².", "The remaining notes are on the crystal's structure and ground state.", "Learned potentials relaxed some other structures of this formula and put them higher, and DFT didn't calculate them, so one may still be lower."]}, "run_times": {"this_property": ["The learned potential PET-OMat, first guess at the structure, which DFT may not use (8 atoms): 11 s on 4 vCPUs (AMD EPYC).", "The learned potential PET-OMat, screening and relaxations of candidate slabs, 3 runs (at most 112 atoms): from 29 s (1 face) to 3.0 min (12 faces) on 16 vCPUs, summing to 4.0 min.", "Our DFT code, r²SCAN relaxation in a fixed cell, 4 runs (cell with vacuum): from 15 s (24 atoms, 49 k-points, 6 steps) to 83 s (24 atoms, 49 k-points, 5 steps) on 16 vCPUs, summing to 3.6 min.", "Our DFT code, r²SCAN single point, 6 runs: from 15 s (24 atoms, 100 k-points, cell with vacuum) to 71 s (32 atoms, 50 k-points, cell with vacuum) on 16 vCPUs, summing to 3.6 min.", "Our DFT code, r²SCAN single point, 2 runs (8 atoms): 33 s (1,200 k-points) and 35 s (1,300 k-points) on 4 vCPUs (AMD EPYC).", "Together these used 3.1 vCPU-hours.", "These runs were for 4 cuts of its faces together."]}}